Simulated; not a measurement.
{"formula": "Na3PaF8", "space_group": "Pm-3m", "property": "electric field gradients and quadrupole couplings", "method": {"name": "r²SCAN", "program": "dft", "known_error": "In our tests on 74 crystals, 83 quadrupole couplings of various elements lay typically 10% from the measured ones, and within 25% four times in five, though small ones can be far off."}, "notes": ["The gradients are for atoms at rest. Vzz is the tensor's principal value of largest size. A coupling is the size of eQVzz/h, for the isotope's tabulated quadrupole moment Q (Stone, IAEA, INDC(NDS)-0833, 2021).", "Spin–orbit coupling is left out, which can move the gradients at and beside Pa. In our tests it moved some heavy elements' by next to nothing, and Bi's in Bi₂Se₃ by over half.", "The remaining notes are on the crystal's structure and ground state.", "Few compounds of Pa have been made, so a missing competing phase is likelier than usual.", "Where empty 5f levels set the gap, that in r²SCAN can be far narrower than a hybrid functional's, and we haven't tested it against measurement.", "With spin–orbit coupling a gap in r²SCAN is usually too narrow, so it needn't be nearer the real one than the gap without."], "values": {"sites": {"Na": {"Vzz_1e21_V_per_m2": 0.198, "asymmetry": 0.0, "Vzz_axis": "along ⟨100⟩", "isotope": "23Na", "quadrupole_coupling_size_MHz": 0.499, "highest_NQR_line_MHz": 0.249}, "Pa": {"Vzz_1e21_V_per_m2": 0.0}, "F": {"Vzz_1e21_V_per_m2": 4.6, "asymmetry": 0.0}}}, "structure": {"cell": {"a": 5.419}, "sites": [["Na", "3c", 0, 0.5, 0.5], ["Pa", "1a", 0, 0, 0], ["F", "8g", 0.2352, 0.2352, 0.2352]], "relaxed_in": "r²SCAN", "starting_structure": "a calculated one from the Alexandria database"}, "ground_state": {"method": "r²SCAN", "program": "dft", "energy_above_hull_meV_per_atom": 0, "magnetic_order": "none"}, "notes_on_the_results": {"notes": ["Among the atoms of Na, Vzz lies along 3 different directions."]}, "run_times": {"this_property": ["r²SCAN single point with electric field gradients (12 atoms, 256 k-points): 17 s on 4 vCPUs (Intel Xeon)."]}}